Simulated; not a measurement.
{"formula": "CaAlTaO5", "space_group": "C2/c", "property": "pair of antisites", "of": {"defect": "Al and Ta on each other's sites", "charge": 0}, "method": {"name": "r²SCAN supercell, relaxed in a fixed cell", "program": "dft", "known_error": "It wasn't checked against measurement; in our tests larger cells changed it by up to 0.52 eV, and may change it by more where the two atoms aren't neighbours or leave their sites."}, "notes": ["Two nearby atoms of unlike elements, from among Al, Ca and Ta, were exchanged in a supercell of 80 atoms that repeats every 10.3 Å, and all atoms were relaxed in the fixed cell.", "Only the neutral defect was calculated, though in a crystal with a gap a charged one may cost less.", "The values leave out spin–orbit coupling.", "The remaining notes are on the crystal's structure and ground state.", "In a wide-gap oxide of Ti, V, Nb, Ta, Mo or W, the gap in r²SCAN is typically 0 to 15% below the measured edge of absorption, by our tests."], "structure": {"cell": {"a": 6.719, "b": 8.939, "c": 7.368, "beta": 114.4}, "sites": [["Ca", "4e", 0, 0.3325, 0.25], ["Al", "4e", 0, 0.6835, 0.25], ["Ta", "4a", 0, 0, 0], ["O", "4e", 0, 0.0744, 0.25], ["O", "8f", 0.1037, 0.2038, 0.6128], ["O", "8f", 0.1913, 0.4419, 0.9127]], "relaxed_in": "r²SCAN", "starting_structure": "a calculated one from the Materials Project"}, "values": {"energy_to_exchange_two_nearby_atoms_eV": 1.64}, "ground_state": {"method": "r²SCAN", "program": "dft", "energy_above_hull_meV_per_atom": 7, "magnetic_order": "none"}, "notes_on_the_results": {"notes": ["The cheapest pair is Al–Ta (3.38 Å), whose exchange takes 1.64 eV.", "The mean distance to the atoms that were nearest to each site goes from 1.76 to 1.88 Å with Ta on Al's site (4 O) and from 1.98 to 1.94 Å with Al on Ta's site (6 O, which end at 1.85 to 2.09 Å). The distances that shorten by 0.4 Å or more, to under 3.6 Å, are 1 O–Ta from 3.40 to 2.20 Å, 2 Al–Ca from 3.69 to 3.25 Å, 1 Ca–O from 3.38 to 2.70 Å, 2 Ca–O from 3.38 to 2.93 Å, 1 Al–Ta from 4.01 to 3.48 Å, 1 Ca–O from 3.72 to 3.31 Å and 2 more, which may include new bonds. One O atom moves by 0.8 Å.", "The crystal's gap in r²SCAN is 4.49 eV, and the swap leaves no level deep in it, and no free electrons or holes. Its filled levels lie up to about 0.2 eV above the valence band.", "One Ca lies 6.0 Å away, about as far as the supercell reaches, yet its bond to one O, which is 5.8 Å from the defect, goes from 2.72 to 2.94 Å. So the distortion may be that of the defect and its copies together, and a lone one's may differ. A learned potential (PET-OMat) gave DFT its first guesses, and found no other low minimum by pushing the atoms around this pair, leaving aside any in which it goes back. Also relaxed: Al–Ta (3.50 Å), 0.08 eV higher. Further pairs were relaxed only with that potential, which puts Al–Ca (3.14 Å), Ca–Ta (3.50 Å) and Ca–Ta (3.44 Å) higher, though it can misrank them."]}, "run_times": {"this_property": ["The learned potential PET-OMat, relaxations of a supercell with an antisite pair (80 atoms, 5 defect positions): 90 s on 16 vCPUs (AMD EPYC).", "r²SCAN relaxation in a fixed cell, 3 runs (80 atoms, 8 k-points, 6 steps): 29 to 31 s each on 16 vCPUs (AMD EPYC), summing to 91 s.", "r²SCAN single point, 6 runs (80 atoms): from 31 s (8 k-points, spin-polarised) to 53 s (3×3×3 k-mesh) on 16 vCPUs (AMD EPYC), summing to 4.0 min.", "r²SCAN single point, 2 runs (16 atoms): 14 s (40 k-points) and 24 s (135 k-points) on 4 vCPUs (AMD EPYC).", "Together these used 1.9 vCPU-hours.", "Its runs, timed or not, include those on the perfect crystal."]}}